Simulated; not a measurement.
{"formula": "Ca0.25Ce0.75Rh2", "space_group": "Fd-3m", "property": "random alloy", "of": {"alloy": "Ca1-xCexRh2", "x": 0.75}, "method": {"name": "r²SCAN on a special quasirandom cell of 48 atoms, at 0 K and without the entropy of mixing", "program": "The DFT code, and icet 4.0 for the arrangement", "known_error": "We have no test on such alloys, and in our tests on eight alloys of two metals, the mixing energy missed the measured or fitted one by 17 meV per atom on average, and by 48 in Cu–Au."}, "notes": ["The moment on Ce is the spin alone, without the orbital moment, which opposes the spin and is usually larger.", "The cell holds only 4 Ca atoms, so it is a rough stand-in for a random alloy.", "The distances are means over each shared site's 16 nearest atoms.", "The formation energy is relative to fcc Ca, fcc Ce and fcc Rh.", "r²SCAN leaves the 4f electron of trivalent Ce at the Fermi level, which can make an insulator a metal. A partly filled 4f shell has several states in r²SCAN, and a calculation can end in one that is up to 0.1 eV per atom above the lowest."], "caution": "Some of these results are doubtful; see the notes after them.", "structure": {"origin_choice": 2, "cell": {"a": 7.542}, "sites": [[{"Ca": 0.25, "Ce": 0.75}, "8a", 0.125, 0.125, 0.125], ["Rh", "16d", 0.5, 0.5, 0.5]], "relaxed_in": "r²SCAN", "starting_structure": "one between the relaxed CaRh2 and CeRh2, both begun in the structure of CaRh2, which is a calculated one from the Materials Project"}, "values": {"mixing_energy_meV_per_atom": -12.0, "interaction_parameter_eV_per_shared_site": -0.192, "formation_energy_eV_per_atom": -0.685, "net_spin_moment_μB_per_atom": 0.16, "mean_sizes_of_spin_moments_in_atomic_spheres_μB": {"Ce": 0.7}, "density_g_per_cm3": 9.94, "volume_Å3_per_atom": 17.88, "volume_above_vegards_law_percent": -0.1, "mean_nearest_neighbour_distances_Å": {"Ca–Ca": 3.17, "Ca–Ce": 3.26, "Ca–Rh": 3.14, "Ce–Ce": 3.28, "Ce–Rh": 3.12}}, "ground_state": {"method": "r²SCAN", "program": "dft", "energy_above_hull_meV_per_atom": 8}, "notes_on_the_results": {"notes": ["Those differ slightly, which adds to the error of any difference between the runs, and can by itself fail a check.", "By a learned potential, CeRh2 would distort in this structure and gain 4 meV per atom. Its energy and volume leave that out, while the alloy's cell was free to distort, so the mixing energy may be too low, and the departure from Vegard's law may be the distortion's.", "Among measured and predicted phases the hull is of CeRh2 (I4/mmm) and Ca3CeRh8 (R3m), and lies 20 meV per atom below the end members in this structure, from which the mixing energy is taken.", "The mixing energy takes the end members on the cell's own k-points, and would be −12.0 meV per atom with them on their usual meshes. In our tests on small cells of metals, the k-points left errors of up to 4 meV per atom in the mixing energy.", "The cell's spins were started in the ferromagnetic order that was found for CeRh2. No other start was tried, so a lower state may exist, and a real alloy's spins may be disordered. The mixing energy is taken from each end member's own lowest state, which for CaRh2 has no moments.", "A partly filled f shell can settle in other orbitals in the cell than in the more symmetric end members, which would shift the mixing energy.", "The structure is the supercell's average, in CaRh2's symmetry, and the atoms lie up to 0.06 Å from its sites. A learned potential took the relaxation's first steps, and DFT finished it."]}, "run_times": {"this_property": ["r²SCAN single point, 12 runs: from 5 s (6 atoms, 7×7×7 k-mesh, light settings) to 30 s (12 atoms, 256 k-points, spin-polarised, light settings) on 4 vCPUs, summing to 2.3 min.", "r²SCAN relaxation, 2 runs (6 atoms, 7×7×7 k-mesh, spin-polarised, 4 steps): 9 to 12 s each on 4 vCPUs (AMD EPYC).", "r²SCAN single point with band energies (6 atoms, 432 k-points, bands at 83 k-points): 8 s on 4 vCPUs (AMD EPYC).", "The learned potential PET-MAD, first guess at the structure, which DFT may not use (6 atoms): 15 s on 4 vCPUs (Intel Xeon).", "r²SCAN single point, 10 runs (6 atoms): from 5 s (7×7×7 k-mesh, light settings) to 21 s (1,024 k-points, spin-polarised) on 4 vCPUs (Intel Xeon), summing to 2.1 min.", "r²SCAN single point (48 atoms, 5×5×5 k-mesh, spin-polarised): 23 min on 16 vCPUs (Intel Xeon).", "r²SCAN relaxation, 2 runs (6 atoms, spin-polarised, 5 steps): 13 s (5×5×5 k-mesh) and 19 s (7×7×7 k-mesh) on 4 vCPUs (Intel Xeon).", "r²SCAN relaxation (48 atoms, 60 k-points, spin-polarised, 5 steps): 12 min on 16 vCPUs (AMD EPYC).", "r²SCAN single point, 3 runs (spin-polarised, light settings): from 1.7 min (6 atoms, 7×7×7 k-mesh) to 2.9 min (12 atoms, 256 k-points) on 4 vCPUs (Intel Xeon), summing to 6.3 min.", "r²SCAN single point, 4 runs (spin-polarised): from 27 s (12 atoms, 216 k-points, light settings) to 2.0 min (24 atoms, 108 k-points, light settings) on 16 vCPUs, summing to 5.3 min.", "r²SCAN relaxation, 2 runs (12 atoms, 512 k-points, spin-polarised, 5 steps): 2.4 to 5.3 min each on 16 vCPUs.", "r²SCAN single point with band energies (6 atoms, 1,024 k-points, bands at 72 k-points, spin-polarised): 26 s on 4 vCPUs (Intel Xeon).", "The learned potential PET-OMat, relaxations of the shaken end members, with the choice of their supercell (48 atoms): 38 s on 4 vCPUs (Intel Xeon).", "icet and the learned potential PET-OMat, search for a special quasirandom structure, and its relaxation to start DFT from (48 atoms): 45 s on 4 vCPUs (Intel Xeon).", "Together these used 14 vCPU-hours.", "Its runs, timed or not, include those on its pure end members."]}}